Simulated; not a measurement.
{"formula": "CaLa3Bi4", "space_group": "Pm-3m", "property": "plasma frequency and Fermi velocity", "method": {"name": "r²SCAN+rVV10", "program": "The DFT code and BoltzTraP2 26.3.1", "known_error": "In our tests on 28 metals, its plasma frequencies missed the measured ones by 13% in the median and were mostly too high, most of all in the magnets Fe and FeSn, at 1.7 and 2.6 times the measured."}, "notes": ["BoltzTraP2 interpolated the bands from 40 irreducible k-points. The sums over the Fermi surface are at 300 K, without spin–orbit coupling. The plasma frequency is Drude's, unscreened. All electrons are taken to have one mean free path λ, which isn't calculated. Correlations that make electrons heavier are left out."], "caution": "The crystal's structure or ground state is in some doubt; see the notes after the results.", "values": {"plasma_frequency_eV": 2.55, "rms_fermi_velocity_1e5_m_per_s": 3.89, "resistivity_times_mean_free_path_1e-16_ohm_m2": 30.8}, "structure": {"cell": {"a": 6.596}, "sites": [["Ca", "1a", 0, 0, 0], ["La", "3c", 0, 0.5, 0.5], ["Bi", "1b", 0.5, 0.5, 0.5], ["Bi", "3d", 0.5, 0, 0]], "relaxed_in": "r²SCAN+rVV10", "starting_structure": "a calculated one from the Alexandria database"}, "ground_state": {"method": "r²SCAN+rVV10", "program": "dft", "energy_above_hull_meV_per_atom": 65, "magnetic_order": "none"}, "notes_on_the_results": {"notes": ["On their own k-mesh, these sums have 0.59 states per eV and atom at the Fermi level.", "The remaining notes are on the crystal's structure and ground state.", "Spin–orbit coupling takes the ground state's density of states at the Fermi level from 0.57 to 0.37 per eV per atom. So large a change may come from a sharp peak, and is then unreliable."]}, "run_times": {"this_property": ["r²SCAN+rVV10 single point with band energies, 2 runs (8 atoms, 256 k-points): 14 s (bands at 19 k-points) and 16 s (bands at 40 k-points) on 4 vCPUs (AMD EPYC).", "r²SCAN+rVV10 single point with band energies (8 atoms, 256 k-points, bands at 320 k-points): 22 s on 16 vCPUs (AMD EPYC).", "BoltzTraP2, band interpolation and Boltzmann transport, 2 runs (8 atoms, 9 bands): 3 s (19 irreducible k-points) and 3 s (40 irreducible k-points) on 4 vCPUs (AMD EPYC).", "Together these used 8.3 vCPU-minutes."]}}